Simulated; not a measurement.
{"formula": "In3AlP4", "space_group": "P-43m", "property": "large polarons", "method": {"name": "r²SCAN, by Fröhlich's model and Feynman's solution of it, from the band masses, the Born charges and the vibrations at Γ", "program": "dft", "known_error": "In our tests on six simple semiconductors and halides, the electrons' coupling lay within 20% of the value that follows from measurements in five (listed by Devreese, arXiv:cond-mat/0004497) and was half of it in CuCl (whose measured phonon we took from memory), and holes, edges of d or f bands and compounds of Pb, Bi or Po weren't tested."}, "notes": ["Spin–orbit coupling is left out. Where an edge is made of the levels of In, other than s levels, it can change that carrier's mass severalfold, and the other values change with the mass.", "Masses are in electron masses, at the polar phonons' energy from each band edge, and α is the Fröhlich coupling. The model leaves out short-range forces, which can trap a carrier whatever its α.", "The remaining notes are on the crystal's structure and ground state.", "The gap in r²SCAN is typically 20 to 30% too narrow, by our tests."], "values": {"electron_frohlich_coupling": 0.178, "electron_polaron_binding_meV": 7.8, "electron_polaron_mass_m_e": 0.15, "hole_frohlich_coupling": 0.396, "hole_polaron_binding_meV": 17, "hole_polaron_mass_m_e": 0.62, "mean_longitudinal_polar_phonon_meV": 44}, "structure": {"cell": {"a": 5.793}, "sites": [["In", "3c", 0, 0.5, 0.5], ["Al", "1a", 0, 0, 0], ["P", "4e", 0.2385, 0.2385, 0.2385]], "relaxed_in": "r²SCAN", "starting_structure": "a calculated one from the Alexandria database"}, "ground_state": {"method": "r²SCAN", "program": "dft", "energy_above_hull_meV_per_atom": 9, "magnetic_order": "none"}, "notes_on_the_results": {"notes": ["ε∞ is 8.93 and ε₀ is 11.7, and 1/ε∞ − 1/ε₀, as a mean over directions, is 0.0266. The longitudinal polar modes that screen most lie between 29 and 52 meV.", "Electrons, at Γ: the conductivity mass is 0.15, and α uses ⟨√m⟩² = 0.14. Summed over the polar modes, α is 0.18, and with a mean phonon of 44 meV the length √(ħ/2mω) is 24.9 Å. The polaron is bound by 7.8 meV, and its mass is 0.15.", "Holes, at Γ: the conductivity mass is 0.58, and α uses ⟨√m⟩² = 0.70, over 3 bands. Summed over the polar modes, α is 0.40, and with a mean phonon of 44 meV the length √(ħ/2mω) is 11.2 Å. The polaron is bound by 17.4 meV, and its mass is 0.62. By direction and band, the masses run from about 0.099 to 4.7 or more, so one mass stands for them only roughly.", "Each band within 0.12 eV of an edge is calculated out to 0.4 Å⁻¹ from it, and interpolated smoothly between the calculated directions. The conductivity mass is from the carriers' mean squared speed in those bands, by Boltzmann's weights. Their kT is set to two fifths of the phonons' energy, so that a parabolic band's current would be carried at that energy.", "For the coupling and the range of masses, a band is taken as a parabola in each direction, which understates α and the polaron's mass where it flattens further out. Where it doesn't reach the phonons' energy, the parabola is fitted where it comes nearest to that, and is rough. In the coupling, a split-off band counts by its Boltzmann factor at 300 K, or is left out if it's over 0.04 eV away and flat in some direction. A polaron's mass is the conductivity mass times the factor that Feynman's whole solution gives for the ellipsoid that best fits its band."]}, "run_times": {"this_property": ["r²SCAN DFPT Γ-point phonons, permittivity and Born charges with their ground state (8 atoms, 5×5×5 k-mesh, 6×6×6 k-mesh for the field's response in a reduced basis): 2.6 min on 16 vCPUs (Intel Xeon).", "r²SCAN single point with band energies, 2 runs (8 atoms, 54 k-points): 11 s (bands at 49 k-points) and 52 s (bands at 169 k-points) on 4 vCPUs.", "Together these used 46 vCPU-minutes."]}}